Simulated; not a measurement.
{"formula": "Mg3NbPt4", "space_group": "P4/mmm", "property": "relaxed structure and formation energy", "method": {"name": "r²SCAN", "program": "our DFT code", "known_error": "On alloys and other crystals with few anions or none in our tests, it missed measured formation enthalpies by 0.05 eV per atom and volumes by 1.5% on average. Its competing phases and elements may have used any of our builds. Put on one zero, their energies agreed within 0.13 meV per atom in nine of ten, but about one magnetic run in fifty ended in another state."}, "notes": ["A learned potential took the relaxation's first steps, and DFT finished it. No distortion of lower symmetry was looked for, except any that an order of spins or orbitals brings, so the crystal may be unstable against one.", "The values with spin–orbit coupling rest on a further run, with no atom moved. All the others leave it out. In our tests on six compounds, our DFT code and VASP differed by 0.01 eV per atom on average in the coupling's effect on the formation energy.", "The hull is built from a list of measured and predicted phases of these elements, in the same method. Most of those were relaxed by a learned potential and then loosely by DFT, which in a few left the potential's cell as it was.", "In our tests the cohesive energies of 22 transition metals missed by 0.4 eV per atom on average, and a compound carries its elements' errors in proportion.", "The states at the Fermi level are averaged over about 0.1 eV.", "A label such as Mg1 counts that element's sites, in the structure's order.", "The formation energy is relative to hcp Mg, bcc Nb and fcc Pt.", "Our list of phases has no other structure of this formula, so none was compared."], "structure": {"cell": {"a": 2.915, "c": 14.735}, "sites": [["Mg", "1a", 0, 0, 0], ["Mg", "2g", 0, 0, 0.2425], ["Nb", "1b", 0, 0, 0.5], ["Pt", "2h", 0.5, 0.5, 0.1217], ["Pt", "2h", 0.5, 0.5, 0.3701]], "relaxed_in": "r²SCAN", "before_relaxation": {"source": "a calculated one from the Alexandria database", "space_group": "P4/mmm", "cell": {"a": 2.952, "c": 14.736}, "sites": [["Mg", "1a", 0, 0, 0], ["Mg", "2g", 0, 0, 0.2423], ["Nb", "1b", 0, 0, 0.5], ["Pt", "2h", 0.5, 0.5, 0.1217], ["Pt", "2h", 0.5, 0.5, 0.3705]]}}, "values": {"formation_energy_eV_per_atom": -0.846, "energy_above_hull_meV_per_atom": 15, "cohesive_energy_eV_per_atom": 5.13, "band_gap_eV": 0.0, "states_at_fermi_level_per_eV_per_atom": 0.36, "unenhanced_sommerfeld_coefficient_mJ_per_K2_per_mol_of_atoms": 0.84, "density_g_per_cm3": 12.55, "volume_Å3_per_atom": 15.65, "magnetic_order": "none", "formation_energy_with_spin_orbit_eV_per_atom": -0.818, "band_gap_with_spin_orbit_eV": 0.0, "states_at_fermi_level_with_spin_orbit_per_eV_per_atom": 0.37, "dimensions_of_bonding": 3, "is_polar": false, "nearest_neighbours_Å": {"Mg–Pt": 2.72, "Nb–Pt": 2.81}, "neighbours": {"Mg1": "8 Pt at 2.73 Å and 4 Mg at 2.92 Å [cuboctahedron]", "Mg2": "8 Pt (4 at 2.72 and 4 at 2.79 Å) and 4 Mg at 2.92 Å [cuboctahedron]", "Nb": "8 Pt at 2.81 Å and 4 Nb at 2.92 Å [cuboctahedron]", "Pt1": "8 Mg (4 at 2.72 and 4 at 2.73 Å) and 4 Pt at 2.92 Å [cuboctahedron]", "Pt2": "4 Mg at 2.79 Å, 4 Nb at 2.81 Å and 4 Pt at 2.92 Å [cuboctahedron]"}, "shortest_distances_of_other_pairs_Å": {"Mg–Nb": 3.79}, "lowest_mixture_of_other_formulas": [{"formula": "MgPt", "space_group": "P4/mmm", "share_of_atoms": 0.75, "formation_energy_eV_per_atom": -0.912, "structure_is_by_analogy": true}, {"formula": "NbPt", "space_group": "P4/mmm", "share_of_atoms": 0.25, "formation_energy_eV_per_atom": -0.71, "structure_is_by_analogy": true}], "energy_above_that_mixture_meV_per_atom": 15}, "notes_on_the_results": {"notes": ["No lower state came from starting with parallel or opposed spins."]}, "run_times": {"relaxation_and_ground_state": ["The learned potential PET-MAD, first guess at the structure, which DFT may not use (8 atoms): 13 s on 4 vCPUs (AMD EPYC).", "Our DFT code, r²SCAN single point, 9 runs: from 8 s (8 atoms, 288 k-points, light settings) to 55 s (16 atoms, 144 k-points, spin-polarised, light settings) on 4 vCPUs (AMD EPYC), summing to 3.0 min.", "Our DFT code, r²SCAN single point (16 atoms, 144 k-points, spin-polarised, light settings): 32 s on 16 vCPUs (AMD EPYC).", "Our DFT code, r²SCAN relaxation (8 atoms, 324 k-points, 5 steps): 18 s on 4 vCPUs (AMD EPYC).", "Our DFT code, r²SCAN single point with band energies (8 atoms, 392 k-points, bands at 175 k-points): 23 s on 4 vCPUs (AMD EPYC).", "Our DFT code, r²SCAN single point with density of states (8 atoms, 162 k-points, 1,296-point k-mesh for the density of states): 17 s on 4 vCPUs (AMD EPYC).", "Our DFT code, r²SCAN+SOC single point with density of states (8 atoms, 162 k-points, 1,296-point k-mesh for the density of states): 19 s on 16 vCPUs (AMD EPYC).", "Together these used 30 vCPU-minutes."]}}